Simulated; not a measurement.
{"formula": "LaSbOTe2", "space_group": "P4/nmm", "property": "Bader charges", "method": {"name": "r²SCAN+rVV10, with Bader's analysis of the density", "program": "our DFT code", "known_error": "In our tests on over 100 crystals, our DFT code's and VASP's mean charges of an element differed by 0.01 e in the median, and by about 0.3 e at most, in perchlorates, where our DFT code's match a calculation with all the electrons."}, "notes": ["Sites are numbered by element in the order of the structure's list, and are given only where an element's atoms differ by 0.05 e or more.", "A Bader charge is not an oxidation state: in a salt it's usually smaller, and in an alloy it also counts how the atoms share the space.", "Our own script averages the atoms' charges, and gives any maximum of the density on a bond between two like atoms of a non-metal or metalloid to those atoms.", "Electrons between the atoms, as in an electride, count as an atom's unless the density has a maximum there.", "The values leave out spin–orbit coupling."], "caution": "The crystal's structure or ground state is in some doubt; see the notes after the results.", "structure": {"origin_choice": 2, "cell": {"a": 4.238, "c": 15.546}, "sites": [["La", "2c", 0.25, 0.25, 0.0748], ["Sb", "2c", 0.25, 0.25, 0.6348], ["O", "2a", 0.75, 0.25, 0], ["Te", "2c", 0.25, 0.25, 0.3985], ["Te", "2c", 0.25, 0.25, 0.8124]], "relaxed_in": "r²SCAN+rVV10", "starting_structure": "a calculated one from the Alexandria database"}, "values": {"mean_charges_e": {"La": 2.02, "Sb": 0.59, "O": -1.36, "Te": -0.63}, "charges_of_unlike_sites_e": {"Te1": -0.42, "Te2": -0.84}, "mean_basin_volumes_Å3": {"La": 20.3, "Sb": 26.1, "O": 13.7, "Te": 39.8}}, "ground_state": {"method": "r²SCAN+rVV10", "program": "our DFT code", "energy_above_hull_meV_per_atom": 43, "magnetic_order": "none"}, "notes_on_the_results": {"notes": ["The remaining notes are on the crystal's structure and ground state.", "The ground state's bands, in r²SCAN+rVV10, touch or overlap only slightly, and that functional can close a real gap."]}, "run_times": {"this_property": ["Our DFT code, r²SCAN+rVV10 single point with Bader charges (10 atoms, 324 k-points): 33 s on 4 vCPUs (AMD EPYC)."]}}